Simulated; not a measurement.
{"material": "AlN with Ca on 4.17% of the cation sites and O on 4.17% of the anion sites, stress-free", "series": ["AlN with 2 X on cation sites and 2 O on anion sites, in a cell of 48 formula units, stress-free: the element X changes", "AlN with n Ca on cation sites and n O on anion sites, in a cell of 48 formula units, stress-free: the number n changes", "Wurtzites with 2 Ca on cation sites and 2 O on anion sites, in a cell of 48 formula units, stress-free: the host changes"], "method": "Plane-wave PAW DFT in our DFT code, with static nuclei, in a neutral periodic cell of 48 formula units, Al46Ca2N46O2. Structures were searched with the learned potential PET-MAD, which also proposed the steps, and relaxed on r²SCAN+rVV10's forces at the k-point (¼, ¼, ¼). Values in r²SCAN, PBEsol and LDA are each relaxed again in that functional, on its own lattice, and HSE06's are single points on the r²SCAN+rVV10 structures. Energies, gaps and charges are taken on four k-points that include Γ, after a search for lower electronic states, which also tries spin in the main method, and in the others if the gap is narrow. A gap is between the last filled and the first empty level there, a defect's included. The smooth cutoff is centred at 570 eV, or 510 eV in HSE06. The cell's size and c/a are free, and it keeps its hexagonal or cubic shape. The cations are in one fixed quasi-random arrangement. Coordinations are Hoppe's effective ones, with their weighted bond lengths. PET-MAD tried each compensating vacancy or guest anion on each site in turn, separately in each stress-free phase. The layered structure is the wurtzite's own cell, relaxed with each column's mean buckling held at zero, so it needn't be a minimum. Rock salt and zinc blende have a quasi-random arrangement of their own. Two cells' levels are lined up by the mean electrostatic potential at their N atoms. There is no vibrational, surface or interface energy.", "known_errors": ["The checks against measurements give mean differences, for r²SCAN+rVV10 unless another method is named. Our marks were set beforehand. A value's is in brackets, and changes between compositions or stresses have to be within 50% of their size, with 80% going the right way.", "The lattice constant a, against AlScN and GaScN films: 0.8% off on 13 values (mark 1%); the changes are 31% off; 9 of 9 go the right way. This met our marks.", "The ratio c/a, against AlScN, AlBN, GaScN and ZnMgO films: 0.9% off on 20 values (mark 1.5%); the changes are 33% off; 12 of 12 go the right way. This met our marks.", "The HSE06 gap, against AlScN, AlBN, AlYN and ZnMgO films: 12% off on 13 values (mark 10%); the changes are 39% off; 7 of 8 go the right way. This missed our marks.", "The dopant's share past which rock salt is lower than wurtzite, against where it first appears in films: 33% off on 4 values (mark 25%). This missed our marks. It's 49% against 35 to 40% in AlScN, 37% against 58% in ZnMgO, and 19% against 30% in AlCrN.", "Other dopants weren't checked, nor the effects of vacancies or strain.", "VASP's r²SCAN+rVV10 differs by 1% on 7 energies (of 339 meV per formula unit on average).", "In undoped crystals, on 33 energies (of 350 meV per formula unit on average), the differences from the RPA are 3% for r²SCAN+rVV10, 5% for r²SCAN, 9% for PBEsol, 6% for LDA and 4% for HSE06.", "A doped cell's stress-free phases are searched twice, the second time harder. So a lower form may remain.", "Another quasi-random arrangement of the dopants changed 36 energies between phases by 5% on average, and 27 meV per formula unit at most."], "energy_over_the_wurtzite_phase_meV_per_formula_unit": {"layered hexagonal (held flat)": {"r²SCAN+rVV10": 212.2, "r²SCAN": 221.9, "PBEsol": 176.8, "LDA": 173.1, "HSE06": 210.6, "methods_agree_on_the_sign": "yes"}, "rock salt": {"r²SCAN+rVV10": 317.2, "r²SCAN": 358.6, "PBEsol": 223.8, "LDA": 208.9, "HSE06": 312.0, "methods_agree_on_the_sign": "yes"}, "zinc blende": {"r²SCAN+rVV10": 56.0, "r²SCAN": 56.3, "PBEsol": 52.3, "LDA": 53.0, "HSE06": 60.2, "methods_agree_on_the_sign": "yes"}}, "lowest_of_these": {"r²SCAN+rVV10": "wurtzite", "r²SCAN": "wurtzite", "PBEsol": "wurtzite", "LDA": "wurtzite", "HSE06": "wurtzite"}, "changes": {"from": "AlN, stress-free", "the layered hexagonal (held flat) phase's energy over the wurtzite phase's, in meV per formula unit": {"r²SCAN+rVV10": -5.2, "r²SCAN": -5.5, "PBEsol": -7.9, "LDA": -8.1, "HSE06": -5.3, "methods_agree_on_the_sign": "yes"}, "the rock salt phase's energy over the wurtzite phase's, in meV per formula unit": {"r²SCAN+rVV10": 16.3, "r²SCAN": 16.4, "PBEsol": 15.1, "LDA": 14.9, "HSE06": 21.6, "methods_agree_on_the_sign": "yes"}, "the zinc blende phase's energy over the wurtzite phase's, in meV per formula unit": {"r²SCAN+rVV10": 8.1, "r²SCAN": 8.0, "PBEsol": 7.8, "LDA": 7.9, "HSE06": 7.9, "methods_agree_on_the_sign": "yes"}, "the wurtzite phase's gap, in eV": {"r²SCAN+rVV10": -0.57, "r²SCAN": -0.56, "PBEsol": -0.49, "LDA": -0.53, "HSE06": -0.52, "methods_agree_on_the_sign": "yes"}, "the wurtzite phase's last filled and first empty levels, in eV": {"HSE06": [0.2, -0.32]}}, "phases": {"wurtzite": {"search": "PET-MAD relaxed 171 starts, of which 171 kept this phase, and r²SCAN+rVV10 refined 12.", "r²SCAN+rVV10": {"a_A": 3.129, "c_A": 4.991, "c_over_a": 1.595, "mean_u": 0.3831, "least_and_most_buckling_of_a_column_A": [0.38, 0.64], "volume_per_cation_site_A3": 21.16, "by_element": {"Al": {"coordination": 4.0, "bond_A": 1.89, "bader_charge_e": 2.5}, "Ca": {"coordination": 4.0, "bond_A": 2.212, "bader_charge_e": 1.44}, "N": {"coordination": 3.9, "bond_A": 1.892, "bader_charge_e": -2.49}, "O": {"coordination": 3.4, "bond_A": 1.897, "bader_charge_e": -1.74}}}, "r²SCAN": {"a_A": 3.133, "c_A": 4.998}, "PBEsol": {"a_A": 3.138, "c_A": 4.999}, "LDA": {"a_A": 3.114, "c_A": 4.958}, "gap_eV": {"r²SCAN+rVV10": 4.32, "r²SCAN": 4.34, "PBEsol": 3.62, "LDA": 3.89, "HSE06": 5.11}, "lowest_sites_found": [{"what": "O", "bonded_sites": ["Al", "Al", "Al", "Ca"], "nearest_dopant_A": 1.9}, {"what": "O", "bonded_sites": ["Al", "Al", "Al", "Ca"], "nearest_dopant_A": 1.9}]}, "layered hexagonal (held flat)": {"r²SCAN+rVV10": {"a_A": 3.309, "c_A": 4.192, "c_over_a": 1.267, "mean_u": 0.5, "least_and_most_buckling_of_a_column_A": [0.0, 0.0], "volume_per_cation_site_A3": 19.87, "by_element": {"Al": {"coordination": 4.6, "bond_A": 1.944, "bader_charge_e": 2.52}, "Ca": {"coordination": 5.0, "bond_A": 2.195, "bader_charge_e": 1.4}, "N": {"coordination": 4.6, "bond_A": 1.95, "bader_charge_e": -2.51}, "O": {"coordination": 3.0, "bond_A": 1.892, "bader_charge_e": -1.74}}}, "r²SCAN": {"a_A": 3.312, "c_A": 4.199}, "PBEsol": {"a_A": 3.321, "c_A": 4.195}, "LDA": {"a_A": 3.296, "c_A": 4.152}, "gap_eV": {"r²SCAN+rVV10": 3.7, "r²SCAN": 3.72, "PBEsol": 3.04, "LDA": 3.29, "HSE06": 4.43}, "last_filled_and_first_empty_levels'_shifts_from_the_wurtzite_phase_eV": {"HSE06": [0.97, 0.29]}}, "rock salt": {"search": "PET-MAD relaxed 171 starts, of which 171 kept this phase, and r²SCAN+rVV10 refined 15.", "r²SCAN+rVV10": {"a_A": 4.073, "volume_per_cation_site_A3": 16.89, "by_element": {"Al": {"coordination": 5.9, "bond_A": 2.025, "bader_charge_e": 2.54}, "Ca": {"coordination": 6.0, "bond_A": 2.199, "bader_charge_e": 1.38}, "O": {"coordination": 5.3, "bond_A": 2.064, "bader_charge_e": -1.75}, "N": {"coordination": 5.9, "bond_A": 2.028, "bader_charge_e": -2.52}}}, "r²SCAN": {"a_A": 4.078}, "PBEsol": {"a_A": 4.083}, "LDA": {"a_A": 4.048}, "gap_eV": {"r²SCAN+rVV10": 5.1, "r²SCAN": 5.08, "PBEsol": 4.16, "LDA": 4.29, "HSE06": 5.68}, "last_filled_and_first_empty_levels'_shifts_from_the_wurtzite_phase_eV": {"HSE06": [0.64, 1.21]}, "lowest_sites_found": [{"what": "O", "bonded_sites": ["Al", "Al", "Al", "Al", "Al", "Ca"], "nearest_dopant_A": 2.0}, {"what": "O", "bonded_sites": ["Al", "Al", "Al", "Al", "Al", "Ca"], "nearest_dopant_A": 2.0}]}, "zinc blende": {"search": "PET-MAD relaxed 171 starts, of which 171 kept this phase, and r²SCAN+rVV10 refined 8.", "r²SCAN+rVV10": {"a_A": 4.395, "volume_per_cation_site_A3": 21.23, "by_element": {"Al": {"coordination": 4.0, "bond_A": 1.892, "bader_charge_e": 2.49}, "Ca": {"coordination": 4.0, "bond_A": 2.206, "bader_charge_e": 1.43}, "N": {"coordination": 3.9, "bond_A": 1.894, "bader_charge_e": -2.48}, "O": {"coordination": 3.5, "bond_A": 1.9, "bader_charge_e": -1.74}}}, "r²SCAN": {"a_A": 4.4}, "PBEsol": {"a_A": 4.406}, "LDA": {"a_A": 4.371}, "gap_eV": {"r²SCAN+rVV10": 3.28, "r²SCAN": 3.32, "PBEsol": 2.65, "LDA": 2.68, "HSE06": 4.0}, "last_filled_and_first_empty_levels'_shifts_from_the_wurtzite_phase_eV": {"HSE06": [0.16, -0.95]}, "lowest_sites_found": [{"what": "O", "bonded_sites": ["Al", "Al", "Al", "Ca"], "nearest_dopant_A": 1.9}, {"what": "O", "bonded_sites": ["Al", "Al", "Al", "Ca"], "nearest_dopant_A": 1.9}]}}, "r²SCAN+rVV10_structure_of_the_wurtzite_phase": {"cell_A": [[9.388, 0.0, 0.0], [0.0, 10.841, 0.0], [0.0, 0.0, 9.981]], "fractional_positions": {"Al": "0.9982 0.0020 0.0011; 0.1659 0.2523 0.9999; 0.0031 0.1687 0.2504; 0.1667 0.4190 0.2505; 0.9933 0.0002 0.5005; 0.1686 0.2567 0.5003; 0.0024 0.1669 0.7491; 0.1673 0.4179 0.7499; 0.9999 0.4996 0.0002; 0.1644 0.7475 0.0014; 0.9992 0.6668 0.2495; 0.1596 0.9141 0.2391; 0.9977 0.4991 0.5001; 0.1616 0.7421 0.4995; 0.0009 0.6660 0.7506; 0.1672 0.9166 0.7583; 0.3319 0.0023 0.9993; 0.5012 0.2507 0.0007; 0.3314 0.1734 0.2491; 0.5029 0.4115 0.2503; 0.5010 0.2541 0.4994; 0.3337 0.1680 0.7550; 0.4995 0.4156 0.7508; 0.3341 0.4993 0.9998; 0.4954 0.7513 0.9890; 0.3261 0.6664 0.2500; 0.4995 0.9218 0.2453; 0.3357 0.5005 0.4988; 0.5068 0.7469 0.5088; 0.3321 0.6666 0.7499; 0.5003 0.9191 0.7568; 0.6691 0.0019 0.9995; 0.8346 0.2492 0.0003; 0.6673 0.1661 0.2495; 0.8338 0.4116 0.2491; 0.6691 0.9962 0.4974; 0.8344 0.2474 0.4997; 0.6669 0.1666 0.7487; 0.8358 0.4140 0.7513; 0.6678 0.4946 0.9985; 0.8378 0.7531 0.9980; 0.8371 0.9193 0.2498; 0.6705 0.4967 0.5076; 0.8338 0.7494 0.5067; 0.6684 0.6653 0.7492; 0.8342 0.9181 0.7499", "Ca": "0.3308 0.9973 0.4930; 0.6608 0.6700 0.2481", "N": "0.0009 0.0051 0.1912; 0.1650 0.2544 0.1893; 0.0048 0.1648 0.4420; 0.1655 0.4227 0.4409; 0.0039 0.9992 0.6893; 0.1679 0.2517 0.6918; 0.0014 0.1667 0.9396; 0.1672 0.4182 0.9408; 0.9995 0.5002 0.1912; 0.1664 0.7478 0.1916; 0.9970 0.6643 0.4414; 0.0003 0.5001 0.6907; 0.1669 0.7521 0.6884; 0.0013 0.6651 0.9392; 0.1639 0.9148 0.9490; 0.3282 0.0019 0.1987; 0.5005 0.2464 0.1896; 0.3336 0.1915 0.4331; 0.5041 0.4206 0.4419; 0.3326 0.0004 0.7171; 0.5001 0.2496 0.6912; 0.3329 0.1696 0.9462; 0.4979 0.4161 0.9397; 0.3369 0.5019 0.1919; 0.3354 0.6707 0.4399; 0.5250 0.8984 0.4263; 0.3340 0.5012 0.6897; 0.4986 0.7519 0.6998; 0.3304 0.6658 0.9401; 0.5016 0.9186 0.9476; 0.6682 0.9993 0.1887; 0.8363 0.2453 0.1914; 0.6666 0.1647 0.4410; 0.8346 0.4129 0.4416; 0.6661 0.9993 0.6899; 0.8350 0.2479 0.6901; 0.6673 0.1675 0.9399; 0.8368 0.4145 0.9400; 0.6681 0.4765 0.1825; 0.8561 0.7632 0.1823; 0.6711 0.6616 0.4719; 0.8358 0.9153 0.4417; 0.6684 0.4959 0.6988; 0.8366 0.7516 0.6975; 0.6659 0.6670 0.9479; 0.8340 0.9200 0.9385", "O": "0.1367 0.9001 0.4276; 0.4674 0.7641 0.1743"}}, "run_times": ["one phase's search with PET-MAD, and its r²SCAN+rVV10 relaxations in our DFT code, 6 runs (96 atoms): 390 to 2,105 s each on 8 vCPUs (AMD EPYC, Intel Xeon).", "one route's r²SCAN+rVV10 relaxations and elastic bands in our DFT code, with starts and steps from PET-MAD (96 atoms): 796 s on 8 vCPUs (Intel Xeon).", "r²SCAN+rVV10 single points in our DFT code, with a search for lower electronic states and Bader charges (96 atoms): 653 s on 8 vCPUs (Intel Xeon).", "the phases, bands and saddle relaxed again in r²SCAN, in our DFT code, with steps from PET-MAD (96 atoms): 554 s on 8 vCPUs (Intel Xeon).", "r²SCAN single points in our DFT code, with a search for lower electronic states (96 atoms): 245 s on 8 vCPUs (Intel Xeon).", "the phases, bands and saddle relaxed again in PBEsol, in our DFT code, with steps from PET-MAD (96 atoms): 532 s on 8 vCPUs (Intel Xeon).", "PBEsol single points in our DFT code, with a search for lower electronic states (96 atoms): 78 s on 8 vCPUs (Intel Xeon).", "the phases, bands and saddle relaxed again in LDA, in our DFT code, with steps from PET-MAD (96 atoms): 476 s on 8 vCPUs (Intel Xeon).", "LDA single points in our DFT code, with a search for lower electronic states (96 atoms): 109 s on 8 vCPUs (Intel Xeon).", "HSE06 single points in our DFT code, with a search for lower electronic states (96 atoms): 1,124 s on 16 vCPUs (AMD EPYC)."]}